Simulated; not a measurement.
{"formula": "K3Cu3Th2S7", "space_group": "Cmcm", "property": "electric field gradients and quadrupole couplings", "method": {"name": "r²SCAN", "program": "dft", "known_error": "In our tests on 74 crystals, 83 quadrupole couplings of various elements lay typically 10% from the measured ones, and within 25% four times in five, though small ones can be far off."}, "notes": ["The gradients are for atoms at rest. Vzz is the tensor's principal value of largest size. A coupling is the size of eQVzz/h, for the isotope's tabulated quadrupole moment Q (Stone, IAEA, INDC(NDS)-0833, 2021). A site's number counts its element's sites in the structure's order.", "Spin–orbit coupling is left out, which can move the gradients at and beside Th. In our tests it moved some heavy elements' by next to nothing, and Bi's in Bi₂Se₃ by over half.", "We haven't compared a gradient at Th with measurement, so the known error doesn't cover it.", "The remaining notes are on the crystal's structure and ground state.", "r²SCAN puts Cu's and Ag's filled d levels too high, so such a compound's gap is typically 0.6 to 1.1 eV too narrow, and can close."], "caution": "Some of these results are doubtful; see the notes after them.", "values": {"sites": {"K1": {"Vzz_1e21_V_per_m2": -0.54, "asymmetry": 0.27, "isotope": "39K", "quadrupole_coupling_size_MHz": 0.795, "highest_NQR_line_MHz": 0.402}, "K2": {"Vzz_1e21_V_per_m2": -0.74, "asymmetry": 0.88, "isotope": "39K", "quadrupole_coupling_size_MHz": 1.07, "highest_NQR_line_MHz": 0.602}, "Cu1": {"Vzz_1e21_V_per_m2": -0.5, "asymmetry": 0.98, "isotope": "63Cu", "quadrupole_coupling_size_MHz": 2.67, "highest_NQR_line_MHz": 1.54}, "Cu2": {"Vzz_1e21_V_per_m2": 0.69, "asymmetry": 0.28, "Vzz_axis": "towards a neighbouring S", "isotope": "63Cu", "quadrupole_coupling_size_MHz": 3.68, "highest_NQR_line_MHz": 1.86}, "Th": {"Vzz_1e21_V_per_m2": 14.9, "asymmetry": 0.5, "isotope": "229Th", "quadrupole_coupling_size_MHz": 1117, "highest_NQR_line_MHz": 321}, "S1": {"Vzz_1e21_V_per_m2": 5.25, "asymmetry": 0.57, "isotope": "33S", "quadrupole_coupling_size_MHz": 8.81, "highest_NQR_line_MHz": 4.64}, "S2": {"Vzz_1e21_V_per_m2": -6.17, "asymmetry": 0.06, "isotope": "33S", "quadrupole_coupling_size_MHz": 10.4, "highest_NQR_line_MHz": 5.18}, "S3": {"Vzz_1e21_V_per_m2": 4.99, "asymmetry": 0.08, "isotope": "33S", "quadrupole_coupling_size_MHz": 8.37, "highest_NQR_line_MHz": 4.19}, "S4": {"Vzz_1e21_V_per_m2": 4.91, "asymmetry": 0.13, "isotope": "33S", "quadrupole_coupling_size_MHz": 8.25, "highest_NQR_line_MHz": 4.13}}}, "structure": {"cell": {"a": 4.057, "b": 14.174, "c": 24.697}, "sites": [["K", "4c", 0, 0.0692, 0.25], ["K", "8f", 0, 0.4541, 0.5619], ["Cu", "4c", 0, 0.3416, 0.25], ["Cu", "8f", 0, 0.2626, 0.037], ["Th", "8f", 0, 0.1905, 0.6418], ["S", "4c", 0, 0.7495, 0.25], ["S", "8f", 0, 0.1427, 0.532], ["S", "8f", 0, 0.1818, 0.1196], ["S", "8f", 0, 0.4345, 0.1728]], "relaxed_in": "r²SCAN", "starting_structure": "a measured one from the Crystallography Open Database"}, "ground_state": {"method": "r²SCAN", "program": "dft", "energy_above_hull_meV_per_atom": 0, "magnetic_order": "none"}, "notes_on_the_results": {"notes": ["By Löwdin's projections, Cu1's d orbitals hold 9.76 electrons, and dxy + dx²−y² − (dxz + dyz)/2 − dz² is −0.03, with z along the axis of Vzz; Cu2's d orbitals hold 9.80 electrons, and dxy + dx²−y² − (dxz + dyz)/2 − dz² is +0.02, with z along the axis of Vzz. These counts move charge from anions to cations, so they compare only between sites with like neighbours, and to about 0.03 electron. A positive imbalance makes Vzz more positive, but uneven p orbitals, which aren't counted, often outweigh it.", "Where the asymmetry is near 1, Vzz's sign and axis say little.", "The remaining notes are on the crystal's structure and ground state.", "The crystal's relaxation began in space group Pbcn with 60 atoms in the primitive cell, and ended within 0.03 Å of the higher symmetry of space group Cmcm."]}, "run_times": {"this_property": ["r²SCAN single point with electric field gradients (30 atoms, 54 k-points): 16 s on 16 vCPUs (AMD EPYC).", "r²SCAN single point (30 atoms, 54 k-points): 37 s on 16 vCPUs (Intel Xeon).", "Together these used 14 vCPU-minutes."]}}